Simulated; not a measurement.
{"formula": "PdZrF6", "space_group": "R-3", "property": "effective masses", "method": {"name": "r²SCAN without spin–orbit coupling or phonons, as the bare bands' conductivity masses, averaged over each edge's carriers at 300 K", "program": "The DFT code and BoltzTraP2 26.3.1"}, "notes": ["A carrier's mass is the harmonic mean over directions.", "The distance to the next band is the least at one k-point, among the states within 0.1 eV of the edge.", "The masses are averaged over magnetic domains.", "The moments are held in their order, which a real crystal may have lost at 300 K. Another order, even of nearly the same energy, can halve or double a heavy mass.", "The remaining notes are on the crystal's structure and ground state.", "r²SCAN can choose the wrong magnetic order, or give one to a crystal that really has none."], "caution": "Some of these results are doubtful; see the notes after them.", "values": {"electron_mass_mₑ": 36, "electron_masses_by_direction_mₑ": {"in the ab plane": 38, "along c": 33}, "electron_density_of_states_mass_mₑ": 25, "effective_density_of_conduction_states_at_300_K_per_cm3": 3e+21, "distance_to_the_next_conduction_band_of_its_spin_eV": 0.01, "hole_mass_mₑ": 13, "hole_masses_by_direction_mₑ": {"in the ab plane": 14, "along c": 11}, "hole_density_of_states_mass_mₑ": 14, "effective_density_of_valence_states_at_300_K_per_cm3": 1.3e+21, "distance_to_the_next_valence_band_of_its_spin_eV": 0.0}, "structure": {"cell": {"a": 5.393, "c": 14.728}, "sites": [["Pd", "3a", 0, 0, 0], ["Zr", "3b", 0, 0, 0.5], ["F", "18f", 0.0122, 0.3824, 0.2462]], "relaxed_in": "r²SCAN", "starting_structure": "a calculated one from the Materials Project"}, "ground_state": {"method": "r²SCAN", "program": "dft", "energy_above_hull_meV_per_atom": 40, "magnetic_order": "antiferromagnetic"}, "notes_on_the_results": {"notes": ["The gap of these bands, 2.55 eV, is well under HSE06's, 4.37, so their edges may be other states than the real ones, or have other shapes.", "The magnetic cell is twice as large as the crystal's primitive cell. That folds the bands, so the next band can be the same one, brought from another wavevector.", "The remaining notes are on the crystal's structure and ground state.", "Without a U, the gap in r²SCAN of a compound with moments on an open d shell can be several times too narrow."], "on_the_method": {"known_error": "We have no test on magnets or on bands as narrow as its electrons' and holes', whose masses depend strongly on the functional, and whose real carriers often hop as small polarons."}}, "run_times": {"this_property": ["r²SCAN single point with band energies, 5 runs (16 atoms, 200 k-points, spin-polarised): from 33 s (bands at 1 k-point) to 51 s (bands at 320 k-points) on 16 vCPUs, summing to 3.5 min.", "BoltzTraP2, band interpolation and Boltzmann transport (16 atoms, 14 bands, 375 irreducible k-points): 7 s on 4 vCPUs (AMD EPYC).", "Together these used 56 vCPU-minutes."]}}